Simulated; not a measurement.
{"material": "amorphous Si₇₆C₂₄ at 2.161 g/cm³", "family": "covalent amorphous films", "design": {"base": "Si", "second": "C", "second_percent": 24, "third": null, "third_percent": 0, "fourth": null, "fourth_percent": 0, "packing": 89}, "nominal_atomic_percent": {"C": 24.0, "Si": 76.0}, "method": "One cell of this glass, which learned potentials quenched from the melt and DFT then relaxed. One cell's values scatter about the glass's. Springs hindered gas molecules from forming while it was hot, and where there is Si they also hinder any O from bonding to C or H. The density is an input. So fast a quench leaves far more dangling bonds than a real film has, and the composition may really crystallise or unmix. VASP then calculated the cells in r²SCAN+rVV10 at one k-point, without spin. A cell counts as relaxed if no force is over 0.15 eV/Å. A learned potential proposes how the ions follow a strain or a field, and directions in which it slides are pinned. That can leave one cell's modulus a fifth too high. The moduli are Voigt's averages, an upper bound. Neighbours are counted within 0.4 Å of the sum of their covalent radii but not across four-membered rings, and their means are over the atoms other than hydrogen. The mean bond length averages each kind of bond's median, and leaves out bonds to hydrogen. The formation energy is from the elements' crystals and molecules, whose runs had their own cutoff and k-meshes, with no correction. The electrons' responses are plain r²SCAN's. The spectrum is of independent electrons on a finer mesh, with the empty bands raised by HSE06's shift. The index is at 633 nm, from ε∞ in a finite field, with that spectrum's dispersion. A defect's absorption can pull a cell's index below √ε∞.", "check_against_measurements": {"summary": "Against measurements on deposited films, at their measured densities, this method's mean error, and its root-mean-square error in a change, were: Young's modulus 15% high and 31% (9 cases, and 4 with no value); index 31% high and 76% (10 cases, and 7 with no value); dielectric constant κ 4% low and 23% (13 cases, and 1 with no value). Over amorphous materials of all sorts, they were 1% high and 2% for 50 bond lengths, and 1% high and 13% for 53 coordination numbers. The index did no better than predicting no change. No formation energy or thermal conductivity was compared.", "properties": {"Young's modulus": {"bar": "missed, with an error in a change of 31%, against a bar of 22% and 143% for predicting no change", "least_change_taken_as_resolved": "37%"}, "dielectric constant κ": {"bar": "missed, with an error in a change of 23%, against a bar of 15% and 40% for predicting no change", "least_change_taken_as_resolved": "27%"}, "mean bond length": {"bar": "missed, with an error in a change of 2.7% among films, against a bar of 2% and 22% for predicting no change", "least_change_taken_as_resolved": "4%"}, "mean coordination number": {"bar": "missed, with an error in a change of 13% (15% among films), against a bar of 10% and 69% for predicting no change", "least_change_taken_as_resolved": "17%"}}, "failed": {"refractive index": "an error in a change of 76%, against a bar of 3.5% and 18% for predicting no change"}}, "atoms_in_the_cell": {"C": 24, "Si": 76}, "density_g_per_cm3": 2.161, "youngs_modulus_gpa": 117.989, "mean_coordination": 3.8, "mean_bond_length_angstrom": 2.179, "formation_energy_ev_per_atom": 0.341, "pressure_gpa": -6.976, "bulk_modulus_gpa": 62.755, "shear_modulus_gpa": 49.716, "hse06_gap_between_levels_at_gamma_ev": 0.427, "failures": ["It gave no response to a field. Its gap in r²SCAN is under 0.25 eV, which is too narrow for a finite field."], "structure_from_the_learned_potential": {"cubic_cell_side_angstrom": 12.302, "positions_angstrom": {"C": [[0.328, 11.117, 9.623], [5.966, 0.09, 7.502], [2.083, 6.425, 2.925], [1.213, 11.064, 0.487], [4.956, 10.154, 9.265], [4.104, 9.634, 12.179], [12.237, 8.817, 2.415], [1.948, 7.873, 0.121], [1.831, 8.404, 5.274], [4.624, 7.692, 4.4], [0.277, 1.471, 11.03], [5.287, 4.683, 3.63], [4.109, 7.663, 7.422], [2.977, 5.416, 5.788], [6.288, 5.746, 6.035], [2.886, 9.391, 2.567], [2.503, 9.222, 9.741], [4.314, 10.358, 5.97], [2.849, 11.764, 8.007], [4.834, 7.071, 1.408], [4.671, 7.122, 10.377], [2.983, 0.033, 10.879], [10.898, 9.828, 11.956], [11.893, 5.756, 1.169]], "Si": [[4.369, 5.313, 9.702], [3.622, 7.645, 2.811], [8.069, 8.894, 9.944], [1.627, 6.543, 4.802], [0.281, 4.009, 1.183], [8.85, 7.77, 1.493], [4.097, 8.465, 9.123], [3.668, 11.747, 4.975], [4.691, 5.897, 4.959], [9.502, 1.679, 9.436], [10.621, 2.288, 1.406], [9.755, 10.721, 4.108], [5.23, 1.861, 1.351], [5.96, 11.776, 2.171], [0.671, 0.923, 3.349], [2.281, 4.176, 9.983], [9.842, 9.704, 8.554], [3.632, 10.508, 10.604], [4.144, 1.905, 5.252], [6.256, 1.904, 6.642], [1.671, 10.359, 8.529], [9.349, 9.009, 11.935], [0.687, 3.152, 4.304], [1.115, 12.043, 11.085], [5.513, 5.377, 1.895], [0.202, 6.815, 7.53], [12.129, 2.011, 9.224], [4.178, 3.199, 3.138], [8.786, 4.485, 3.994], [1.346, 9.419, 3.71], [7.307, 10.831, 4.278], [1.461, 2.806, 11.766], [1.305, 11.593, 4.822], [10.114, 5.794, 1.225], [7.487, 12.179, 6.41], [0.683, 8.986, 6.723], [6.476, 10.662, 10.251], [5.597, 6.402, 7.662], [2.842, 6.279, 7.49], [11.622, 9.681, 10.267], [1.982, 2.644, 8.207], [10.841, 3.825, 5.126], [6.394, 8.407, 4.027], [4.595, 11.098, 7.591], [11.877, 12.226, 8.271], [3.761, 11.104, 2.767], [6.505, 4.462, 10.451], [11.881, 10.364, 1.136], [2.093, 0.054, 1.642], [3.745, 8.658, 5.784], [8.829, 3.852, 1.662], [6.456, 8.183, 1.659], [2.442, 9.611, 0.766], [2.051, 4.455, 2.722], [5.983, 0.645, 9.284], [3.255, 1.292, 0.045], [6.571, 6.878, 9.826], [11.724, 5.913, 5.538], [3.968, 7.709, 12.096], [0.809, 7.155, 1.58], [7.763, 6.635, 4.986], [6.638, 3.788, 0.526], [6.638, 4.122, 5.017], [10.416, 8.65, 3.115], [2.432, 3.5, 5.983], [1.243, 6.141, 9.391], [10.627, 9.526, 6.251], [3.418, 0.801, 9.222], [7.263, 2.642, 9.034], [1.538, 0.283, 6.93], [1.258, 8.16, 10.652], [5.863, 10.181, 0.322], [10.749, 1.704, 11.442], [10.968, 12.283, 2.541], [10.027, 7.515, 5.19], [9.487, 12.017, 8.024]]}}, "structure_relaxed_by_dft": {"cubic_cell_side_angstrom": 12.302, "positions_angstrom": {"C": [[0.349, 11.113, 9.557], [5.95, 0.162, 7.466], [2.085, 6.41, 2.958], [1.211, 11.036, 0.471], [4.988, 10.193, 9.268], [4.109, 9.633, 12.191], [12.23, 8.788, 2.42], [1.961, 7.839, 0.104], [1.838, 8.36, 5.338], [4.642, 7.704, 4.407], [0.279, 1.441, 11.012], [5.33, 4.637, 3.689], [4.221, 7.707, 7.419], [3.037, 5.408, 5.838], [6.362, 5.791, 6.022], [2.862, 9.36, 2.573], [2.541, 9.247, 9.736], [4.283, 10.381, 5.975], [2.84, 11.784, 7.978], [4.857, 7.045, 1.431], [4.685, 7.137, 10.393], [2.994, 0.033, 10.886], [10.895, 9.832, 11.93], [11.882, 5.741, 1.163]], "Si": [[4.353, 5.317, 9.768], [3.626, 7.628, 2.827], [8.069, 8.903, 9.916], [1.646, 6.509, 4.862], [0.279, 3.981, 1.206], [8.846, 7.758, 1.434], [4.142, 8.498, 9.127], [3.594, 11.764, 5.02], [4.735, 5.904, 4.973], [9.51, 1.66, 9.42], [10.601, 2.307, 1.392], [9.727, 10.693, 4.044], [5.191, 1.869, 1.367], [5.9, 11.78, 2.222], [0.605, 0.904, 3.35], [2.208, 4.286, 10.023], [9.891, 9.62, 8.549], [3.652, 10.518, 10.609], [4.099, 1.855, 5.231], [6.243, 1.983, 6.432], [1.697, 10.334, 8.492], [9.361, 8.991, 11.88], [0.683, 3.151, 4.348], [1.124, 12.011, 11.052], [5.514, 5.331, 1.934], [11.848, 6.953, 7.786], [12.129, 2.015, 9.191], [4.152, 3.18, 3.159], [8.8, 4.492, 3.994], [1.333, 9.353, 3.734], [7.274, 10.831, 4.285], [1.428, 2.818, 11.753], [1.177, 11.512, 4.81], [10.099, 5.779, 1.162], [7.475, 12.246, 6.373], [0.658, 8.877, 6.798], [6.516, 10.73, 10.242], [5.732, 6.487, 7.643], [3.153, 6.163, 7.591], [11.654, 9.662, 10.239], [2.021, 2.712, 8.283], [10.841, 3.824, 5.202], [6.406, 8.448, 4.025], [4.61, 11.139, 7.605], [11.869, 12.221, 8.2], [3.679, 11.079, 2.803], [6.512, 4.457, 10.454], [11.882, 10.331, 1.131], [2.048, 0.039, 1.638], [3.739, 8.642, 5.793], [8.803, 3.852, 1.666], [6.471, 8.213, 1.669], [2.431, 9.578, 0.752], [2.056, 4.436, 2.735], [5.99, 0.749, 9.233], [3.215, 1.297, 0.05], [6.569, 6.869, 9.889], [11.755, 5.926, 5.679], [3.98, 7.696, 12.098], [0.816, 7.135, 1.579], [7.794, 6.675, 4.917], [6.611, 3.759, 0.523], [6.707, 4.101, 5.108], [10.395, 8.61, 3.085], [2.446, 3.483, 6.043], [1.299, 6.255, 9.133], [10.66, 9.525, 6.22], [3.394, 0.818, 9.228], [7.335, 2.708, 8.972], [1.62, 0.371, 6.838], [1.293, 8.132, 10.6], [5.856, 10.211, 0.355], [10.764, 1.631, 11.443], [10.913, 12.266, 2.475], [10.067, 7.496, 5.156], [9.482, 11.964, 8.011]]}}, "run_times": ["melt and quenches on learned NEPs in LAMMPS, and an anneal on PET-MAD-S 1.6, 6 runs (100 atoms): 2,053 to 4,016 s each on 4 vCPUs (AMD EPYC, Intel Xeon).", "r²SCAN+rVV10 relaxation in VASP, 6 runs (100 atoms): 324 to 1,252 s each on 16 vCPUs (AMD EPYC, Intel Xeon).", "r²SCAN response to a field in VASP, 2 runs (100 atoms): 2,156 to 3,114 s each on 16 vCPUs (AMD EPYC).", "a step, with no result: 9,570 s on 16 vCPUs (AMD EPYC).", "r²SCAN+rVV10 force constants in VASP, 2 runs (100 atoms): 546 to 787 s each on 16 vCPUs (AMD EPYC).", "r²SCAN+rVV10 elastic constants in VASP, 6 runs (100 atoms): 694 to 1,505 s each on 16 vCPUs (AMD EPYC, Intel Xeon).", "HSE06 levels in VASP, 4 runs (100 atoms): 107 to 153 s each on 16 vCPUs (AMD EPYC).", "r²SCAN optical spectrum in VASP, 4 runs (100 atoms): 352 to 585 s each on 16 vCPUs (AMD EPYC, Intel Xeon).", "r²SCAN response to a field in VASP, with no result, 2 runs: 49 to 107 s each on 16 vCPUs (AMD EPYC, Intel Xeon)."]}